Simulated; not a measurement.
{"material": "amorphous La₂O₃", "defect": "electrons trapped by the film itself, singly and as a closed-shell pair", "method": "These results are calculated by density functional theory, in the hybrid HSE06 unless a key names another functional. The film is modelled by 6 periodic cells, with no surface, which were chosen from 9 for a low energy and a wide gap. First the learned potential PET-MAD-S 1.6 quenched them from the melt at about 400 K/ps, with springs to keep hot anions from pairing. r²SCAN then aged each by keeping whichever of over 100 local disturbances lowered it, and r²SCAN+rVV10 relaxed it to zero stress. Plain r²SCAN then relaxed its atoms once more. Each site is one cell, with the deepest trap that was found in it at each charge. A pair can lie elsewhere than a single carrier, or switch several bonds, so U needn't be one trap's. Our plane-wave PAW DFT code relaxed each charge at fixed volume and spin, first in r²SCAN (500 eV) from distorted starts and from the neighbouring charges' structures, and then in HSE06 (450 eV) from the best of those, at Γ. Spin–orbit coupling and zero-point motion are left out. Charged cells have Kumagai and Oba's correction, and vertical levels that of Gake et al., both in our own code, with the film's dielectric constants from perturbation theory in r²SCAN, at Γ in one to three of its cells.", "known_error": "In our tests, mostly on vacancies, H and main-group guests in oxides and nitrides, a site's thermodynamic level in HSE06 moved by 0.05 eV in VASP at the same structures (root mean square), by 0.2 in a cell four times as large, and by 0.2 with 60% more starts, which moved a mean of six sites by 0.1. Most hardly moved, and a few by 1 eV or more. Those starts moved HSE06's vertical levels by 0.4 eV, and formation energies in both HSE06 and r²SCAN by 0.2, apart from two sites in Si₃N₄. Where we compared them, HSE06's gaps of such cells lay from about 1.5 eV under measured ones (SiO₂ and AlN) to about 1 over (Nb₂O₅), so whether a level near an edge is in a real film's gap isn't settled.", "check_against_measurements": "In HSE06, eleven vertical levels in amorphous oxides were 0.9 eV from measured absorption, photoemission and detrapping energies (root mean square), which misses our bar of 0.6, though an absorption also has the attraction that these leave out. The error in a change was 1.2 eV, against 2.1 for predicting none. HSE06's thermodynamic levels in two silicate glasses failed against redox potentials in melts: under 80% of pairs were in order, and changes were worse than predicting none. A melt compensates each charge and these cells don't, and the errors follow the defect's charge, by about 1 eV for each unit.", "definitions": "A level is the Fermi level at which two relaxed charges are equal in energy, whatever barrier lies between them. A vertical level keeps the atoms of its first charge, and has no attraction between electron and hole. Each method's edges are its own highest filled and lowest empty levels of the same cell with nothing added. They can be tail states, and they and the film's own traps can lie on the miscoordinated atoms that a fast quench leaves. U is the level at which a charge gains an electron less that at which it loses one. A carrier counts as spread if under about half of it lies in a sphere of 15 atoms' volume. So small a cell can't hold a shallow, hydrogen-like state. A state with no unpaired electron is spin-restricted. Each method has its own state of each charge, which is the lowest that it found, except that one with a spread carrier has to be 0.7 eV lower to count. Charges that weren't tried can be lower, as the film itself can trap further carriers. A bond is any contact within 0.45 Å of the covalent radii's sum that no third atom bridges at over 80°. An atom's spin or share is that in its Voronoi cell.", "charges_tried": ["0", "−1", "−2"], "site": "1 of 6", "the_host_cells_atoms_by_number_of_bonds_in_r2scan": {"La": {"5": 2, "6": 22, "7": 17, "8": 1}, "O": {"3": 2, "4": 44, "5": 15, "6": 2}}, "structure_before_relaxing_made_from_the_r2scan_host": {"lattice_angstrom": [[12.027, 0.23, 0.23], [0.225, 12.414, -0.317], [0.245, -0.328, 12.133]], "positions_angstrom": {"La1": [8.21, 11.82, 6.51], "La2": [6.06, 0.1, 10.28], "La3": [2.31, 11.12, 9.7], "La4": [4.23, 10.18, 3.52], "La5": [5.82, 3.58, 11.82], "La6": [10.24, 11.91, 10.28], "La7": [8.06, 4.83, 2.61], "La8": [2.68, 5.59, 10.48], "La9": [1.64, 2.22, 10.28], "La10": [10.46, 7.85, 5.32], "La11": [8.44, 8.94, 8.68], "La12": [3.69, 0.41, 1.14], "La13": [8.68, 6.9, 11.78], "La14": [6.08, 7.59, 5.55], "La15": [1.89, 1.33, 4.78], "La16": [4.69, 2.47, 7.89], "La17": [1.86, 6.72, 3.96], "La18": [10.92, 2.04, 8.06], "La19": [7.89, 3.05, 5.91], "La20": [10.48, 9.98, 0.78], "La21": [12.02, 8.44, 9.94], "La22": [5.65, 0.74, 4.33], "La23": [10.21, 0.74, 4.25], "La24": [6.44, 10.21, 0.36], "La25": [6.69, 5.4, 8.74], "La26": [4.8, 11.11, 6.89], "La27": [12.77, 10.44, 3.64], "La28": [10.15, 3.08, 11.61], "La29": [5.02, 7.0, 1.94], "La30": [11.16, 4.2, 4.68], "La31": [8.05, 9.98, 3.64], "La32": [2.45, 8.18, 7.1], "La33": [12.13, 0.87, 1.32], "La34": [2.09, 3.74, 1.67], "La35": [11.43, 6.48, 1.63], "La36": [10.75, 5.68, 8.29], "La37": [7.64, 1.15, 1.41], "La38": [1.79, 4.49, 6.97], "La39": [4.96, 8.41, 9.93], "La40": [-0.36, 10.62, 6.63], "La41": [4.68, 4.27, 4.52], "La42": [2.13, 8.89, 0.52], "O43": [6.67, 15.31, 3.55], "O44": [10.18, 0.83, 12.66], "O45": [6.18, 3.08, 9.66], "O46": [8.02, 11.68, 11.45], "O47": [12.71, 5.19, 3.24], "O48": [3.74, 9.72, 8.36], "O49": [10.08, 10.51, 5.04], "O50": [8.19, 8.41, 5.53], "O51": [3.61, -0.27, 5.23], "O52": [4.93, 5.98, 10.16], "O53": [11.24, 11.61, 2.31], "O54": [4.13, 9.05, 5.65], "O55": [0.99, 9.72, 8.24], "O56": [7.79, 3.27, 0.75], "O57": [0.81, 8.76, 5.38], "O58": [8.37, 9.17, 1.33], "O59": [9.26, 3.05, 3.93], "O60": [9.66, 4.15, 6.99], "O61": [2.84, 3.67, 8.86], "O62": [6.36, 1.2, 6.61], "O63": [0.34, 0.31, 9.21], "O64": [3.15, 6.08, 5.79], "O65": [12.26, -0.14, 5.5], "O66": [0.18, 1.83, 3.12], "O67": [6.65, 5.93, 0.74], "O68": [6.82, 10.91, 8.23], "O69": [5.76, 1.3, 12.34], "O70": [12.46, 2.97, 6.36], "O71": [11.65, 3.73, 9.54], "O72": [9.92, 6.11, 3.69], "O73": [10.47, 8.05, 7.76], "O74": [12.19, 3.25, 0.33], "O75": [6.25, 5.93, 3.83], "O76": [5.4, -0.7, 2.39], "O77": [9.75, 11.13, 8.1], "O78": [3.37, 2.08, 2.91], "O79": [2.57, 8.07, 10.4], "O80": [2.37, 11.26, 1.96], "O81": [3.37, 2.91, 5.96], "O82": [1.17, 6.3, 8.57], "O83": [11.95, 6.03, 6.03], "O84": [6.0, 8.74, 3.21], "O85": [3.52, 5.35, 2.78], "O86": [7.18, 8.46, 10.69], "O87": [1.92, 6.2, 12.65], "O88": [3.96, 0.41, 8.9], "O89": [8.23, 12.45, 3.33], "O90": [9.57, 5.42, 0.74], "O91": [2.79, 8.46, 2.81], "O92": [9.47, 1.61, 9.86], "O93": [2.41, 12.83, 11.41], "O94": [6.44, 10.93, 5.06], "O95": [6.06, 4.38, 6.74], "O96": [6.32, 7.57, 7.95], "O97": [8.83, 6.16, 9.56], "O98": [11.71, 8.67, 2.54], "O99": [3.4, 3.55, 11.76], "O100": [4.47, 8.76, 0.38], "O101": [9.95, 9.49, 10.46], "O102": [0.57, 10.22, 11.31], "O103": [11.13, 7.52, 11.95], "O104": [4.73, -1.43, 11.38], "O105": [9.4, 1.2, 6.42]}}, "gap_in_hse06_ev": 4.92, "gap_in_r2scan_ev": 3.86, "levels": [{"charges": "0/−1", "above_valence_edge_in_hse06_ev": 4.36, "below_conduction_edge_in_hse06_ev": 0.56, "above_valence_edge_in_r2scan_ev": 3.56}, {"charges": "−1/−2", "above_valence_edge_in_hse06_ev": 4.45, "below_conduction_edge_in_hse06_ev": 0.47, "above_valence_edge_in_r2scan_ev": 3.76}, {"charges": "0/−2", "above_valence_edge_in_hse06_ev": 4.4, "below_conduction_edge_in_hse06_ev": 0.52, "above_valence_edge_in_r2scan_ev": 3.66}], "vertical_levels": [{"from_charge": "−1", "to_charge": "0", "above_valence_edge_in_hse06_ev": 3.19, "below_conduction_edge_in_hse06_ev": 1.74}, {"from_charge": "−2", "to_charge": "−1", "above_valence_edge_in_hse06_ev": 3.72, "below_conduction_edge_in_hse06_ev": 1.2}], "u_by_charge_in_hse06_ev": {"−1": 0.09}, "states_in_hse06": [{"charge": "0", "unpaired_electrons": 0, "lowest_of_the_charges_tried_at_fermi_levels": "below 4.36 eV", "unpaired_electrons_tried_in_either_method": [0], "starts": {"HSE06": 2, "r²SCAN": 5}, "largest_force_ev_per_angstrom": 0.015, "relaxed_positions_of_atoms_that_moved_over_0.15_angstrom": {"O78": [3.22, 2.05, 2.82], "O98": [11.79, 8.71, 2.4]}}, {"charge": "−1", "unpaired_electrons": 1, "carriers": "bound", "lowest_of_the_charges_tried_at_fermi_levels": "above 4.36 eV and below 4.45 eV", "correction_included_in_hse06_ev": 0.06, "atoms_with_most_spin": [{"atom": "La25", "spin": 0.23, "bonds": "O at 2.33, O at 2.36, O at 2.40, O at 2.49, O at 2.72, O at 3.17 Å"}, {"atom": "La5", "spin": 0.19, "bonds": "O at 2.27, O at 2.40, O at 2.45, O at 2.50, O at 2.57, O at 3.01 Å"}, {"atom": "La13", "spin": 0.13, "bonds": "O at 2.35, O at 2.38, O at 2.44, O at 2.46, O at 2.53, O at 2.68 Å"}, {"atom": "La28", "spin": 0.11, "bonds": "O at 2.37, O at 2.37, O at 2.43, O at 2.49, O at 2.51, O at 2.68 Å"}], "other_minima": [{"uncorrected_energy_over_this_in_hse06_ev": 0.14, "unpaired_electrons": 1}], "unpaired_electrons_tried_in_either_method": [1], "starts": {"HSE06": 6, "r²SCAN": 16}, "largest_force_ev_per_angstrom": 0.012, "relaxed_positions_of_atoms_that_moved_over_0.15_angstrom": {"La3": [2.47, 11.11, 9.73], "La5": [5.98, 3.58, 11.72], "La8": [2.82, 5.54, 10.42], "La10": [10.48, 7.79, 5.15], "La25": [7.0, 5.37, 8.62], "La34": [2.2, 3.85, 1.61], "La39": [5.09, 8.27, 9.84], "La40": [-0.39, 10.44, 6.63], "La42": [2.27, 8.85, 0.43], "O45": [6.04, 2.55, 9.7], "O49": [9.95, 10.71, 5.06], "O50": [8.28, 8.38, 5.29], "O52": [5.09, 5.87, 9.99], "O60": [9.16, 4.36, 7.33], "O63": [0.25, 0.42, 9.33], "O66": [0.06, 1.78, 3.21], "O73": [10.57, 8.25, 7.6], "O78": [3.17, 2.06, 2.85], "O79": [2.73, 7.96, 10.32], "O83": [11.79, 5.94, 6.02], "O95": [5.96, 4.27, 6.81], "O96": [6.52, 7.54, 7.9], "O97": [8.99, 6.62, 9.44], "O98": [11.59, 8.59, 2.68], "O99": [3.53, 3.65, 11.76], "O100": [4.58, 8.65, 0.31], "O101": [10.14, 9.63, 10.45], "O102": [0.81, 9.96, 11.39]}}, {"charge": "−2", "unpaired_electrons": 0, "carriers": "bound", "lowest_of_the_charges_tried_at_fermi_levels": "above 4.45 eV", "correction_included_in_hse06_ev": 0.19, "trapped_pairs": [{"what": "a pair of electrons", "mainly_on": [{"atom": "La25", "share": 0.15, "bonds": "O at 2.29, O at 2.32, O at 2.43, O at 2.57, O at 2.64 Å"}, {"atom": "La36", "share": 0.11, "bonds": "O at 2.22, O at 2.41, O at 2.47, O at 2.56, O at 2.60, O at 3.06 Å"}, {"atom": "La10", "share": 0.1, "bonds": "O at 2.33, O at 2.33, O at 2.42, O at 2.53, O at 2.54 Å"}]}], "other_minima": [{"uncorrected_energy_over_this_in_hse06_ev": 0.35, "unpaired_electrons": 0}], "unpaired_electrons_tried_in_either_method": [0], "starts": {"HSE06": 2, "r²SCAN": 19}, "largest_force_ev_per_angstrom": 0.006, "relaxed_positions_of_atoms_that_moved_over_0.15_angstrom": {"La6": [10.38, 12.1, 10.16], "La8": [2.85, 5.48, 10.45], "La10": [10.23, 7.6, 5.49], "La11": [8.67, 9.19, 8.77], "La13": [8.56, 6.7, 11.82], "La14": [6.21, 7.62, 5.63], "La17": [1.75, 6.8, 4.07], "La18": [10.94, 1.98, 7.92], "La20": [10.49, 9.96, 0.55], "La21": [12.19, 8.33, 9.84], "La27": [12.69, 10.45, 3.45], "La28": [10.01, 3.24, 11.44], "La32": [2.94, 7.97, 7.38], "La33": [12.05, 1.07, 1.33], "La36": [10.46, 5.55, 8.36], "La38": [1.65, 4.43, 7.02], "La40": [-0.25, 10.37, 6.52], "La42": [2.14, 8.73, 0.46], "O44": [10.18, 0.95, 12.52], "O45": [6.07, 2.93, 9.65], "O48": [3.94, 9.78, 8.51], "O49": [9.96, 10.84, 4.92], "O50": [8.18, 8.72, 5.56], "O52": [5.16, 5.79, 10.5], "O53": [11.18, 11.67, 2.12], "O55": [1.21, 9.61, 8.14], "O57": [0.39, 8.62, 5.03], "O60": [9.79, 3.89, 7.05], "O64": [2.99, 6.01, 5.81], "O67": [6.65, 5.89, 0.97], "O70": [12.46, 2.86, 6.26], "O73": [10.58, 8.08, 7.97], "O75": [6.21, 5.99, 3.99], "O77": [9.92, 11.21, 7.99], "O79": [2.78, 7.89, 10.32], "O80": [2.41, 11.42, 2.18], "O82": [1.32, 6.24, 8.58], "O83": [11.79, 5.87, 6.14], "O86": [7.36, 8.4, 10.58], "O87": [1.86, 6.09, 12.5], "O89": [8.18, 12.54, 3.17], "O95": [5.91, 4.22, 6.82], "O96": [5.23, 7.22, 7.92], "O97": [8.76, 5.23, 10.04], "O98": [11.94, 8.76, 1.99], "O101": [10.22, 9.73, 10.36], "O102": [0.89, 9.9, 11.29], "O103": [10.9, 7.38, 11.71]}}]}